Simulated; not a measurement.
{"formula": "BaSrCa2Se4", "space_group": "P2/m", "property": "effective masses", "method": {"name": "r²SCAN+rVV10 without spin–orbit coupling or phonons, as the bare bands' conductivity masses, averaged over each edge's carriers at 300 K", "program": "The DFT code and BoltzTraP2 26.3.1", "known_error": "In our tests against HSE06 with spin–orbit coupling, r²SCAN's mean masses were 8% off for the electrons of 12 semiconductors and 13% off for the holes of nine, which were mostly too light."}, "notes": ["A carrier's mass is the harmonic mean over directions.", "The distance to the next band is the least at one k-point, among the states within 0.1 eV of the edge.", "Coordinates of k are in the reciprocal axes of the conventional cell.", "The remaining notes are on the crystal's structure and ground state.", "The gap in r²SCAN+rVV10 is typically 20 to 30% too narrow, by our tests."], "values": {"electron_mass_mₑ": 0.44, "electron_masses_by_direction_mₑ": {"at 4° from [10−1]": 0.4, "across that direction": 0.46}, "electron_density_of_states_mass_mₑ": 0.63, "effective_density_of_conduction_states_at_300_K_per_cm3": 1.3e+19, "conduction_bottom_at": "zone-boundary point k = (0.5, 0.5, −0.5)", "distance_to_the_next_conduction_band_eV": 0.06, "hole_mass_mₑ": 0.79, "hole_masses_by_direction_mₑ": {"at 10° from [101]": 0.64, "along b": 0.82, "at 10° from [10−1]": 0.97}, "hole_density_of_states_mass_mₑ": 0.87, "effective_density_of_valence_states_at_300_K_per_cm3": 2e+19, "valence_top_at": "Γ", "distance_to_the_next_valence_band_eV": 0.01}, "structure": {"cell": {"a": 7.554, "b": 4.358, "c": 7.575, "beta": 109.39}, "sites": [["Ba", "1a", 0, 0, 0], ["Sr", "1e", 0.5, 0.5, 0], ["Ca", "1f", 0, 0.5, 0.5], ["Ca", "1g", 0.5, 0, 0.5], ["Se", "2m", 0.2505, 0, 0.7324], ["Se", "2n", 0.264, 0.5, 0.2727]], "relaxed_in": "r²SCAN+rVV10", "starting_structure": "a calculated one from the Alexandria database"}, "ground_state": {"method": "r²SCAN+rVV10", "program": "dft", "energy_above_hull_meV_per_atom": 34, "magnetic_order": "none"}, "run_times": {"this_property": ["r²SCAN+rVV10 single point with band energies, 5 runs (8 atoms, 48 k-points): from 10 s (bands at 255 k-points) to 16 s (bands at 320 k-points) on 16 vCPUs (AMD EPYC), summing to 63 s.", "r²SCAN+rVV10 single point with band energies (8 atoms, 48 k-points, bands at 19 k-points): 12 s on 4 vCPUs (AMD EPYC).", "BoltzTraP2, band interpolation and Boltzmann transport (8 atoms, 5 bands, 594 irreducible k-points): 27 s on 4 vCPUs (Intel Xeon).", "Together these used 19 vCPU-minutes."]}}